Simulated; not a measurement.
{"formula": "WOF3", "space_group": "P2_12_12_1", "property": "a calculation that gave no result", "of": {"calculation": "magnetocrystalline anisotropy", "settings": {"functional": "r2SCAN", "self-consistent": false}}, "method": {"name": "magnetocrystalline anisotropy, for the crystal as relaxed in r²SCAN+U (U = 3 eV on W)", "program": "dft"}, "notes": ["The remaining notes are on the crystal's structure and ground state.", "The gap in r²SCAN+U may be too narrow, but a U on Mo or W can also open a gap in a crystal that is really a metal.", "The magnetic orders were compared without spin–orbit coupling, which is strong on W, and can change which is lowest.", "r²SCAN+U can choose the wrong magnetic order, or give one to a crystal that really has none.", "A U can give moments to a compound with one d electron that really has none, as it does the metal SrVO₃, and VO₂, whose ions really pair."], "structure": {"cell": {"a": 5.103, "b": 5.555, "c": 9.226}, "sites": [["W", "4a", 0.1521, 0.1272, 0.1424], ["O", "4a", 0.0152, 0.3785, 0.2418], ["F", "4a", 0.0286, 0.8982, 0.7407], ["F", "4a", 0.1712, 0.6448, 0.4978], ["F", "4a", 0.2394, 0.1052, 0.5097]], "relaxed_in": "r²SCAN+U (U = 3 eV on W)", "starting_structure": "a calculated one from the Materials Project"}, "ground_state": {"method": "r²SCAN+U", "program": "dft", "energy_above_hull_meV_per_atom": 0, "magnetic_order": "antiferromagnetic"}, "notes_on_the_results": {"notes": ["The anisotropy is not settled, since the spins' response to spin–orbit coupling could not be solved in second variation. Self-consistent runs, which don't need that response, weren't made."]}, "run_times": {"this_calculation": ["r²SCAN single point with force-theorem magnetic anisotropy, stopped by an error (20 atoms, 54 k-points, spin-polarised): 57 s on 16 vCPUs (AMD EPYC).", "r²SCAN single point, 2 runs (20 atoms, spin-polarised): 28 s (54 k-points) and 33 s (64 k-points) on 16 vCPUs (AMD EPYC).", "pymatgen, Ewald sums of magnetic dipoles: 1 s on 4 vCPUs (AMD EPYC).", "Together these used 32 vCPU-minutes."]}}